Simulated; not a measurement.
{"formula": "C2H5N3O4S2", "space_group": "P2_12_12_1", "property": "Bader charges", "method": {"name": "r²SCAN+rVV10, with Bader's analysis of the density", "program": "our DFT code", "known_error": "In our tests on over 100 crystals, our DFT code's and VASP's mean charges of an element differed by 0.01 e in the median, and by about 0.3 e at most, in perchlorates, where our DFT code's match a calculation with all the electrons."}, "notes": ["Sites are numbered by element in the order of the structure's list, and are given only where an element's atoms differ by 0.05 e or more.", "A Bader charge is not an oxidation state: in a salt it's usually smaller, and in an alloy it also counts how the atoms share the space.", "Our own script averages the atoms' charges, and gives any maximum of the density on a bond between two like atoms of a non-metal or metalloid to those atoms.", "The remaining notes are on the crystal's structure and ground state.", "In a crystal of molecules, the gap in r²SCAN+rVV10 was typically 35 to 45% narrower than by G₀W₀ in our tests."], "values": {"mean_charges_e": {"C": 0.81, "H": 0.49, "O": -1.39, "N": -0.98, "S": 2.23}, "charges_of_unlike_sites_e": {"C1": 0.52, "C2": 1.09, "H1": 0.52, "H2": 0.55, "H3": 0.19, "H4": 0.66, "H5": 0.52, "O1": -1.33, "O2": -1.41, "O3": -1.41, "O4": -1.42, "N1": -0.88, "N2": -1.33, "N3": -0.74, "S1": 4.04, "S2": 0.41}, "mean_basin_volumes_Å3": {"C": 8.1, "H": 2.7, "O": 16.6, "N": 14.3, "S": 14.1}}, "structure": {"cell": {"a": 5.116, "b": 10.153, "c": 12.91}, "sites": [["C", "4a", 0.0716, 0.1644, 0.3715], ["C", "4a", 0.1825, 0.8625, 0.1467], ["H", "4a", -0.0042, 0.0564, 0.7115], ["H", "4a", 0.1101, 0.455, 0.4448], ["H", "4a", 0.151, 0.0658, 0.3695], ["H", "4a", 0.1723, 0.1705, 0.9717], ["H", "4a", 0.1855, 0.9481, 0.6364], ["O", "4a", 0.1068, 0.133, 0.9041], ["O", "4a", 0.2003, 0.4333, 0.0104], ["O", "4a", 0.2298, 0.2174, 0.0869], ["O", "4a", 0.2307, 0.4101, 0.1986], ["N", "4a", 0.036, 0.3715, 0.4096], ["N", "4a", 0.1565, 0.0398, 0.6666], ["N", "4a", 0.1819, 0.2607, 0.4192], ["S", "4a", 0.2008, 0.6427, 0.5976], ["S", "4a", 0.2209, 0.7025, 0.1895]], "relaxed_in": "r²SCAN+rVV10", "starting_structure": "a measured one from the Crystallography Open Database"}, "ground_state": {"method": "r²SCAN+rVV10", "program": "our DFT code", "energy_above_hull_meV_per_atom": 168, "magnetic_order": "none"}, "run_times": {"this_property": ["Our DFT code, r²SCAN+rVV10 single point with Bader charges (64 atoms, 60 k-points): 48 s on 16 vCPUs (Intel Xeon)."]}}